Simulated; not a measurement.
{"formula": "Sr4Pd3In", "space_group": "Pmm2", "property": "relaxed structure and formation energy", "method": {"name": "r²SCAN", "program": "dft", "known_error": "On alloys and other crystals with few anions or none in our tests, it missed measured formation enthalpies by 0.05 eV per atom and volumes by 1.5% on average. Its competing phases and elements may have used any of our builds. Put on one zero, their energies agreed within 0.13 meV per atom in nine of ten, but about one magnetic run in fifty ended in another state."}, "notes": ["A learned potential took the relaxation's first steps, and DFT finished it. No distortion of lower symmetry was looked for, except any that an order of spins or orbitals brings, so the crystal may be unstable against one.", "The hull is built from a list of measured and predicted phases of these elements, in the same method. Most of those were relaxed by a learned potential and then loosely by DFT, which in a few left the potential's cell as it was.", "In our tests the cohesive energies of 22 transition metals missed by 0.4 eV per atom on average, and a compound carries its elements' errors in proportion.", "The states at the Fermi level are averaged over about 0.1 eV.", "A label such as Sr1 counts that element's sites, in the structure's order.", "The formation energy is relative to fcc Sr (ferromagnetic in r²SCAN, unlike the real metal; the moments lower that metal by about 8 meV per Sr atom), fcc Pd (ferromagnetic in r²SCAN, unlike the real metal; the moments lower that metal by about 10 meV per Pd atom) and tetragonal In.", "Our list of phases has no other structure of this formula, so none was compared."], "structure": {"cell": {"a": 4.411, "b": 4.636, "c": 11.59}, "sites": [["Sr", "1a", 0, 0, 0], ["Sr", "1b", 0, 0.5, 0.3092], ["Sr", "1c", 0.5, 0, 0.5191], ["Sr", "1d", 0.5, 0.5, 0.7766], ["Pd", "1a", 0, 0, 0.7175], ["Pd", "1b", 0, 0.5, 0.5804], ["Pd", "1c", 0.5, 0, 0.2152], ["In", "1d", 0.5, 0.5, 0.0934]], "relaxed_in": "r²SCAN", "before_relaxation": {"source": "a calculated one from the Alexandria database", "space_group": "Pmm2", "cell": {"a": 4.399, "b": 4.683, "c": 11.663}, "sites": [["Sr", "1a", 0, 0, 0], ["Sr", "1b", 0, 0.5, 0.3089], ["Sr", "1c", 0.5, 0, 0.5188], ["Sr", "1d", 0.5, 0.5, 0.7774], ["Pd", "1a", 0, 0, 0.7195], ["Pd", "1b", 0, 0.5, 0.5792], ["Pd", "1c", 0.5, 0, 0.2171], ["In", "1d", 0.5, 0.5, 0.0914]]}}, "values": {"formation_energy_eV_per_atom": -0.572, "energy_above_hull_meV_per_atom": 54, "cohesive_energy_eV_per_atom": 3.31, "band_gap_eV": 0.0, "states_at_fermi_level_per_eV_per_atom": 0.41, "unenhanced_sommerfeld_coefficient_mJ_per_K2_per_mol_of_atoms": 0.97, "density_g_per_cm3": 5.5, "volume_Å3_per_atom": 29.63, "magnetic_order": "none", "dimensions_of_bonding": 3, "is_polar": true, "nearest_neighbours_Å": {"Pd–In": 2.71, "Pd–Pd": 2.81, "Sr–Pd": 3.14}, "neighbours": {"Sr1": "3 Pd (1 at 3.27 and 2 at 3.33 Å), 4 In at 3.38 Å and 4 Sr at 4.12 Å", "Sr2": "5 Pd (1 at 3.14 and 4 at 3.38 Å), 2 In at 3.33 Å and 4 Sr at 4.02 Å", "Sr3": "7 Pd (2 at 3.19, 4 at 3.28 and 1 at 3.52 Å) and 6 Sr (2 at 3.78 and 4 at 4.02 Å)", "Sr4": "6 Pd (2 at 3.17 and 4 at 3.27 Å), 1 In at 3.67 Å and 6 Sr (2 at 3.78 and 4 at 4.12 Å)", "Pd1 and Pd2": "2 Pd at 2.81 Å (111° apart) and 7 Sr at 3.14 to 3.28 Å", "Pd3": "2 In at 2.71 Å (117° apart) and 7 Sr (2 at 3.33, 4 at 3.38 and 1 at 3.52 Å)", "In": "2 Pd at 2.71 Å (117° apart) and 7 Sr (2 at 3.33, 4 at 3.38 and 1 at 3.67 Å)"}, "lowest_mixture_of_other_formulas": [{"formula": "Sr2Pd2In", "space_group": "C2/c", "share_of_atoms": 0.521, "formation_energy_eV_per_atom": -0.71, "structure_is_from": "the Materials Project"}, {"formula": "Sr3Pd2", "space_group": "R-3", "share_of_atoms": 0.312, "formation_energy_eV_per_atom": -0.538, "structure_is_by_analogy": true}, {"formula": "Sr5Pd2In", "space_group": "I4/mcm", "share_of_atoms": 0.167, "formation_energy_eV_per_atom": -0.525, "structure_is_from": "Alexandria"}], "energy_above_that_mixture_meV_per_atom": 54}, "notes_on_the_results": {"notes": ["No lower state came from starting with parallel spins."]}, "run_times": {"relaxation_and_ground_state": ["The learned potential PET-MAD, first guess at the structure, which DFT may not use (8 atoms): 19 s on 4 vCPUs (AMD EPYC).", "r²SCAN single point, 5 runs (8 atoms): from 12 s (128 k-points, light settings) to 32 s (384 k-points) on 4 vCPUs (AMD EPYC), summing to 1.8 min.", "r²SCAN relaxation, 2 runs (8 atoms): 13 s (168 k-points, 5 steps) and 20 s (384 k-points, 4 steps) on 16 vCPUs (AMD EPYC).", "r²SCAN single point with band energies (8 atoms, 196 k-points, bands at 186 k-points): 18 s on 16 vCPUs (AMD EPYC).", "Together these used 22 vCPU-minutes."]}}